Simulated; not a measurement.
{"formula": "KCuZrF7", "space_group": "Cmcm", "property": "magnetic ground state among collinear orders", "method": {"name": "r²SCAN", "program": "dft", "known_error": "On insulators without a U in our tests, it told rightly whether a magnet has a net moment or is an antiferromagnet in 124 of 135, missed measured ordered moments by 0.4 μB on average, and gave an order to 9 of 22 that really have none. Its competing phases and elements may have used any of our builds. Put on one zero, their energies agreed within 0.13 meV per atom in nine of ten, but about one magnetic run in fifty ended in another state."}, "notes": ["The moments are spins alone, and a site's is that within a sphere whose radius is about 0.4 of its atom's shortest bond.", "A label such as F3 counts that element's sites, in the structure's order."], "caution": "Some of these results are doubtful; see the notes after them.", "structure": {"cell": {"a": 8.335, "b": 12.734, "c": 10.064}, "sites": [["K", "8g", 0.2389, 0.1002, 0.25], ["Cu", "8f", 0, 0.1345, 0.5711], ["Zr", "8f", 0, 0.3656, 0.0686], ["F", "4a", 0, 0, 0], ["F", "4c", 0, 0.9204, 0.25], ["F", "8f", 0, 0.2041, 0.1098], ["F", "8f", 0, 0.2774, 0.6157], ["F", "8f", 0, 0.4747, 0.614], ["F", "8g", 0.1405, 0.3632, 0.25], ["F", "16h", 0.231, 0.3734, 0.0129]], "relaxed_in": "r²SCAN", "starting_structure": "a measured one from the Crystallography Open Database"}, "values": {"magnetic_order": "antiferromagnetic", "kind_of_order_is_decided_in_this_method": true, "net_moment_μB_per_formula_unit": 0.0, "site_moments_μB": {"Cu": [0.75, -0.75], "F3": [0.04, -0.04], "F4": [0.06, -0.06]}, "list_of_orders": [{"order": "spins opposed in all of the Cu–Cu pairs at 3.60 Å, all at 3.73 Å and none at 5.29 Å", "energy_meV_per_magnetic_atom": -43}, {"order": "spins opposed in all of the Cu–Cu pairs at 3.60 Å, all at 3.73 Å and half at 5.29 Å", "energy_meV_per_magnetic_atom": -43}, {"order": "the ground state's order (spins opposed in all of the Cu–Cu pairs at 3.60 Å, all at 3.73 Å and all at 5.29 Å)", "energy_meV_per_magnetic_atom": -43}, {"order": "spins opposed in none of the Cu–Cu pairs at 3.60 Å, all at 3.73 Å and none at 5.29 Å", "energy_meV_per_magnetic_atom": -34}, {"order": "parallel spins", "energy_meV_per_magnetic_atom": 0}]}, "ground_state": {"method": "r²SCAN", "program": "dft", "energy_above_hull_meV_per_atom": 5}, "notes_on_the_results": {"notes": ["By their coarse meshes of k-points, the list's energies can be several meV off.", "Spins are opposed in all of the Cu–Cu pairs at 3.60 Å and in all at 3.71 Å. The spins form alternating (001) layers, 1.4 to 3.6 Å apart. The pairs that F bridges at over 140° are Cu–F–Cu at 3.71 Å (180°), all opposed.", "This is the lowest state found from 14 collinear starts. The list's distances and energies, per Cu, are from rougher runs with fewer k-points, on the structure relaxed from parallel spins. With the two compared states relaxed and with the full k-points, this state lies 44 meV per Cu below parallel spins. The list leaves out further states, from −34 up.", "Without a U, the gap in r²SCAN of a compound with moments on an open d shell can be several times too narrow."]}}